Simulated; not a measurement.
{"formula": "Nb6PtGe", "space_group": "Pm-3", "property": "optical response and colour of a metal", "method": {"name": "r²SCAN", "program": "dft", "known_error": "In our tests on 21 metals, its reflectance near 633 nm missed the measured one by 4 percentage points in the median, but by 19 to 28 in copper, TiN and AuAl₂, and in an earlier test by 38 in VN."}, "notes": ["The spectrum is that of independent particles, without local fields or spin–orbit coupling. The free electrons' damping isn't calculated, but taken as 0.1 eV. The transitions between bands are smeared by 0.1 eV, and their lifetimes, which would smooth peaks and dips, are left out.", "A reflectance is a flat surface's at normal incidence, and the colour is that of its mirror reflection in daylight. They and ε are means over polarisations. The film is free-standing and has that mean ε, and the sunlight is AM1.5G. The sphere is far smaller than the wavelength, and a value for a range is a mean over photon energy.", "These are the figures of the magnetic order that is given, and can change much with that order. The plasma energy and colour can be far off if the moments are false.", "The lowest plasmon is taken as the first energy at which ε₁ rises through zero with an ε₂ under 2, or under 5 if that zero is sharp. The strongest peak of energy loss can lie far higher. Over 8 eV ε₁ often grazes zero, so the plasmon can be many eV wide, and another zero could have counted. Its energy hasn't been tested against measurement."], "caution": "The crystal's structure or ground state is in some doubt; see the notes after the results.", "values": {"unscreened_plasma_energy_of_free_electrons_eV": 3.11, "lowest_plasmon_eV": 20.76, "interband_onset_eV": null, "reflectance_percent": {"450 nm": 62, "550 nm": 65, "633 nm": 67, "650 nm": 67}, "permittivity_at_633_nm": {"ε1": -8.5, "ε2": 38}, "interband_ε2": {"0.5 eV": 113, "0.75 eV": 52, "1 eV": 56, "1.25 eV": 62, "1.5 eV": 48, "2 eV": 36, "3 eV": 18, "5 eV": 11}, "plasmonic_quality_−ε1/ε2_at_633_nm": 0.23, "colour_CIELAB": {"L*": 85, "a*": 2, "b*": 3, "C*": 4}, "sunlight_absorbed_by_an_opaque_piece_percent": 34, "daylight_through_a_10_nm_film_percent": 14, "absorption_of_a_small_sphere_in_water_um2_per_um3": {"400 to 700 nm": 11, "700 to 1350 nm": 2.8}, "mean_interband_ε2_from_800_to_2500_nm": 61}, "structure": {"cell": {"a": 5.161}, "sites": [["Nb", "6f", 0.2485, 0, 0.5], ["Pt", "1a", 0, 0, 0], ["Ge", "1b", 0.5, 0.5, 0.5]], "relaxed_in": "r²SCAN", "starting_structure": "a calculated one from the Materials Project"}, "ground_state": {"method": "r²SCAN", "program": "dft", "energy_above_hull_meV_per_atom": 63, "magnetic_order": "ferromagnetic", "kind_of_order_is_decided_in_this_method": false}, "notes_on_the_results": {"notes": ["The mean ε₁ first rises through zero at 0.80 eV, but with an ε₂ of 51 that is too damped to count as a plasmon. The lowest zero that is sharp, or has little loss, is the plasmon at 20.76 eV.", "The mean ε₂ of the transitions between bands is already over 1 at 0.3 eV, the lowest energy that is looked at, so no onset is given. A clear window, in which it stays under 1 just above the plasmon, is looked for only where the plasmon lies under 5 eV.", "The absorption of a small sphere of it in water has no strong, clear peak between 0.5 and 5 eV, but rises to 47 μm² per μm³ by 5 eV. The sphere's plasmon needs ε₁ near −3.5 and a small ε₂.", "The remaining notes are on the crystal's structure and ground state.", "The magnetic order is undecided, since the lowest states are too close to rank with confidence. DFT often gives a metal weak moments that the real one lacks, so this one's may not be real."]}, "run_times": {"this_property": ["r²SCAN single point with independent-particle optics (8 atoms, 686 k-points, 135 bands, k·p interpolation between the k-points, spin-polarised): 1.7 min on 4 vCPUs (AMD EPYC)."]}}